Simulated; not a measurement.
{"formula": "Cs2TcF7", "space_group": "C2/c", "property": "magnetic ground state among collinear orders", "method": {"name": "r²SCAN", "program": "dft", "known_error": "On insulators without a U in our tests, it told rightly whether a magnet has a net moment or is an antiferromagnet in 124 of 135, missed measured ordered moments by 0.4 μB on average, and gave an order to 9 of 22 that really have none. Its competing phases and elements may have used any of our builds. Put on one zero, their energies agreed within 0.13 meV per atom in nine of ten, but about one magnetic run in fifty ended in another state."}, "notes": ["The moments are spins alone, and a site's is that within a sphere whose radius is about 0.4 of its atom's shortest bond. That holds only a third to three quarters of a 4d or 5d ion's spin.", "A label such as F4 counts that element's sites, in the structure's order."], "caution": "Some of these results are doubtful; see the notes after them.", "structure": {"cell": {"a": 15.293, "b": 6.439, "c": 10.464, "beta": 134.44}, "sites": [["Cs", "8f", 0.1685, 0.0455, 0.2544], ["Tc", "4e", 0, 0.529, 0.25], ["F", "4e", 0, 0.8304, 0.25], ["F", "8f", 0.069, 0.2835, 0.4035], ["F", "8f", 0.0755, 0.3795, 0.9836], ["F", "8f", 0.1562, 0.4651, 0.8223]], "relaxed_in": "r²SCAN", "starting_structure": "a calculated one from the Alexandria database"}, "values": {"magnetic_order": "antiferromagnetic", "kind_of_order_is_decided_in_this_method": false, "net_moment_μB_per_formula_unit": 0.0, "site_moments_μB": {"Tc": [1.16, -1.16], "F4": [0.08, -0.08]}, "list_of_orders": [{"order": "spins opposed in none of the Tc–Tc pairs at 5.25 Å and all at 6.16 Å", "energy_meV_per_magnetic_atom": -0.1}, {"order": "the ground state's order (spins opposed in all of the Tc–Tc pairs at 5.25 Å and all at 6.16 Å)", "energy_meV_per_magnetic_atom": -0.1}, {"order": "spins opposed in half of the Tc–Tc pairs at 5.25 Å and none at 6.16 Å", "energy_meV_per_magnetic_atom": -0.1}, {"order": "spins opposed in none of the Tc–Tc pairs at 5.25 Å and half at 6.16 Å", "energy_meV_per_magnetic_atom": -0.1}, {"order": "parallel spins", "energy_meV_per_magnetic_atom": 0}]}, "ground_state": {"method": "r²SCAN", "program": "dft", "energy_above_hull_meV_per_atom": 0}, "notes_on_the_results": {"notes": ["By their coarse meshes of k-points, the list's energies can be several meV off.", "The lowest orders that were compared lie within 1 meV per magnetic atom of each other, so in this method the crystal would order only below about 10 K, if at all, unless other pairs of spins couple more strongly.", "The magnetic order is undecided, since the lowest states are too close to rank with confidence. One of them has a net moment of 2.0 μB per formula unit, and the values are for another. Spins are opposed in all of the Tc–Tc pairs at 5.25 Å and in all at 6.16 Å. The spins form alternating (001) layers, 3.7 Å apart.", "This is the lowest state found from ten collinear starts. The list's distances and energies, per Tc, are from rougher runs with fewer k-points, on the structure relaxed from parallel spins. With the full k-points, and relaxed only where that promised a gain, this state lies 0.1 meV per Tc below parallel spins. Relaxing this order promised next to no gain, so its structure is the one to which the parallel start relaxed. The list leaves out further states, from −0.1 up.", "Without a U, the gap in r²SCAN of a compound with moments on an open d shell can be several times too narrow."]}}